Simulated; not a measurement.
{"formula": "MnAl2", "space_group": "Fd-3m", "property": "Bader charges", "method": {"name": "r²SCAN, with Bader's analysis of the density", "program": "our DFT code", "known_error": "In our tests on over 100 crystals, our DFT code's and VASP's mean charges of an element differed by 0.01 e in the median, and by about 0.3 e at most, in perchlorates, where our DFT code's match a calculation with all the electrons."}, "notes": ["Sites are numbered by element in the order of the structure's list, and are given only where an element's atoms differ by 0.05 e or more.", "A range is over the atoms of one site, which the magnetic order or its distortion makes unlike.", "A Bader charge is not an oxidation state: in a salt it's usually smaller, and in an alloy it also counts how the atoms share the space.", "Our own script averages the atoms' charges, and gives any maximum of the density on a bond between two like atoms of a non-metal or metalloid to those atoms.", "Electrons between the atoms, as in an electride, count as an atom's unless the density has a maximum there.", "The remaining notes are on the crystal's structure and ground state.", "r²SCAN can give a metal moments that are too large, or that the real one lacks, and can choose the wrong order."], "caution": "The crystal's structure or ground state is in some doubt; see the notes after the results.", "values": {"mean_charges_e": {"Mn": -1.51, "Al": 0.75}, "charges_of_unlike_sites_e": {"Mn": {"from": -1.61, "to": -1.4}, "Al1": 0.78, "Al2": {"from": 0.68, "to": 0.82}}, "mean_basin_volumes_Å3": {"Mn": 19.5, "Al": 12.4}}, "structure": {"origin_choice": 2, "cell": {"a": 11.228}, "sites": [["Mn", "32e", 0.2148, 0.2148, 0.2148], ["Al", "16c", 0, 0, 0], ["Al", "48f", 0.4285, 0.125, 0.125]], "relaxed_in": "r²SCAN", "starting_structure": "a calculated one from the Alexandria database"}, "ground_state": {"method": "r²SCAN", "program": "our DFT code", "energy_above_hull_meV_per_atom": 73, "magnetic_order": "antiferromagnetic"}, "notes_on_the_results": {"notes": ["The remaining notes are on the crystal's structure and ground state.", "Another structure of this formula, one from Alexandria in space group I4/mmm, lies 25 meV per atom below the crystal.", "In its magnetic order, a distortion strains the crystal by up to 1.8% and shifts atoms by up to 0.07 Å, which is averaged out in the structure that is given."]}, "run_times": {"this_property": ["Our DFT code, r²SCAN single point with Bader charges (48 atoms, 256 k-points, spin-polarised): 1.9 min on 16 vCPUs (AMD EPYC)."]}}